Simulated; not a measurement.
{"formula": "NbCoAu", "space_group": "Cmcm", "property": "Mössbauer parameters", "of": {"nucleus": "197Au"}, "method": {"name": "r²SCAN", "program": "dft", "known_error": "Those of linear gold(I) were 11 to 38% too small, and those of square-planar gold(III) up to 1.9 mm/s off, most of all where the measured one is near zero. These runs use the DFT code's usual PAW data, as the ground state did."}, "notes": ["The hyperfine field rests on the calculated magnetic order, leaves out its orbital and dipolar parts, which can be as large, and isn't given as a value. It has hardly been tested at this nucleus, and may be several times off.", "Spin–orbit coupling is left out, which can move the gradients at and beside Au. In our tests it moved some heavy elements' by next to nothing, and Bi's in Bi₂Se₃ by over half.", "The gradients are those of the magnetic state, whose order, uneven filling of the orbitals or slight distortion can give a site a gradient or an asymmetry that the structure's symmetry forbids.", "The line was fitted to shifts from −1.47 to +2.45 mm/s, so one outside that range may be further off.", "The remaining notes are on the crystal's structure and ground state.", "r²SCAN puts the magnetic metals Cr, Fe and Co too low in energy beside many of their compounds, so one that has been made can seem unstable, most of all where that element is among its competing phases.", "A non-collinear magnetic order, of which none was calculated, may be lower.", "r²SCAN can give a metal moments that are too large, or that the real one lacks, and can choose the wrong order."], "caution": "The crystal's structure or ground state is in some doubt; see the notes after the results.", "structure": {"cell": {"a": 3.044, "b": 15.667, "c": 3.87}, "sites": [["Nb", "4c", 0, 0.0967, 0.25], ["Co", "4c", 0, 0.4583, 0.25], ["Au", "4c", 0, 0.2953, 0.25]], "relaxed_in": "r²SCAN", "starting_structure": "a calculated one from the Alexandria database"}, "values": {"sites": {"Au": {"isomer_shift_mm_per_s": null, "quadrupole_splitting_mm_per_s": -1.37, "Vzz_1e21_V_per_m2": -12.9, "asymmetry": 0.05, "Vzz_axis": "along b (towards a neighbouring Co)", "contact_hyperfine_field_T": null}}}, "ground_state": {"method": "r²SCAN", "program": "dft", "energy_above_hull_meV_per_atom": 53, "magnetic_order": "antiferromagnetic"}, "notes_on_the_results": {"notes": ["The parameters are for atoms at rest. Velocities are for the γ ray of 77.3 keV. The splitting has the sign of eQVzz, for the ground level's tabulated quadrupole moment Q of +547 mb (Stone, IAEA, INDC(NDS)-0833, 2021).", "At Au the isomer shift comes out as +2.64 mm/s.", "At Au the calculation gives a contact hyperfine field of size 7.8 T.", "By Löwdin's projections in the DFT code, Au's d orbitals hold 9.63 electrons, and dxy + dx²−y² − (dxz + dyz)/2 − dz² is +0.04, with z along the axis of Vzz. These counts move charge from anions to cations, so they compare only between sites with like neighbours, and to about 0.03 electron. A positive imbalance makes Vzz more positive, but uneven p orbitals, which aren't counted, often outweigh it.", "The isomer shift is against a source in Pt, from the density at the nucleus by a straight line that is fitted to the measured shifts of 12 sites. It misses those by nearly a fifth of their range, so the shift isn't given as a value.", "The remaining notes are on the crystal's structure and ground state.", "In its magnetic order, a distortion strains the crystal by up to 1.0% and shifts atoms by up to 0.04 Å, which is averaged out in the structure that is given."]}, "run_times": {"this_property": ["r²SCAN single point with electric field gradients (12 atoms, 1,080 k-points, spin-polarised): 60 s on 16 vCPUs (Intel Xeon).", "r²SCAN single point with electric field gradients on a coarser k-mesh as a check (12 atoms, 576 k-points, spin-polarised): 2.2 min on 16 vCPUs (Intel Xeon).", "r²SCAN single point (12 atoms, 576 k-points, spin-polarised): 71 s on 16 vCPUs (AMD EPYC).", "Together these used 70 vCPU-minutes."]}}